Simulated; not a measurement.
{"formula": "Pd5PtAl6", "space_group": "Immm", "property": "orbital make-up of the electronic states", "method": {"name": "r²SCAN, with Löwdin's projections of the states", "program": "our DFT code", "known_error": "In our tests on 61 crystals, our DFT code and VASP agreed within 0.05 eV on a centre and 1 point on a share nine times in ten, but another choice of orbitals often changes a share by 10 to 60% of itself, and typically moves a centre by 0.1 eV, or by 0.3 for an early metal's d and 0.7 for a metal's p."}, "notes": ["Our DFT code projects the states on free atoms' orbitals, made orthogonal by Löwdin's method, and our own script averages over energy, so counts and shares are approximate.", "A shell's centre is the mean energy of the middle 80% of its filled states, over all its element's atoms, and its marks are the means around their 10% and 90% points. Its count includes its share of the bonds, so a formally empty shell has one too.", "Energies are from the Fermi level, and states are counted down to −12 eV, or −17 for Al 3p. A shell may have gaps between its marks, so its centre is a mean and needn't be a level. Weight in a distant band can pull a mark far out, and the centre too.", "Densities of states are of both spins, and are converged to about 5%, except beside narrow peaks and in dips. Those at the Fermi level are averaged over about 0.1 eV, so beside a steep edge they take in its tail.", "The rest of the states lies in shells that aren't named, such as most elements' outer s, or in no orbital, as between the atoms. Most metals' empty p shells aren't projected on, so their neighbours' counts and shares take in part of that weight.", "These states are calculated without spin–orbit coupling, which would split Pt 5d."], "structure": {"cell": {"a": 4.312, "b": 6.125, "c": 12.935}, "sites": [["Pd", "2a", 0, 0, 0], ["Pd", "4i", 0, 0, 0.3313], ["Pd", "4j", 0.5, 0, 0.1652], ["Pt", "2d", 0.5, 0, 0.5], ["Al", "4h", 0, 0.2486, 0.5], ["Al", "8l", 0, 0.2506, 0.1666]], "relaxed_in": "r²SCAN", "starting_structure": "a calculated one from the Alexandria database"}, "values": {"filled_shells": {"Pd 4d": {"electrons_per_atom": 9.4, "centre_eV": -4.13, "lower_mark_eV": -6.1, "upper_mark_eV": -2.3}, "Pt 5d": {"electrons_per_atom": 9.1, "centre_eV": -4.42, "lower_mark_eV": -6.6, "upper_mark_eV": -2.2}, "Al 3p": {"electrons_per_atom": 2.2, "centre_eV": -4.51, "lower_mark_eV": -8.3, "upper_mark_eV": -0.7}}, "states_at_the_fermi_level_per_eV_per_atom": 0.3, "mean_states_per_eV_per_atom_in_ranges_from_the_fermi_level": {"−1.5 to 0 eV": 0.39, "−0.3 to 0 eV": 0.32, "0 to 0.3 eV": 0.28, "0 to 1.5 eV": 0.23}, "shares_at_the_fermi_level_percent": {"Al 3p": 47, "Pd 4d": 27, "Pt 5d": 7, "the rest": 19}, "states_at_the_fermi_level_per_eV_per_atom_of_its_element": {"Pd 4d": 0.2, "Pt 5d": 0.26, "Al 3p": 0.29}}, "ground_state": {"method": "r²SCAN", "program": "our DFT code", "energy_above_hull_meV_per_atom": 46, "magnetic_order": "none"}, "notes_on_the_results": {"notes": ["Within 1.5 eV of the Fermi level the density of states, per eV and atom and averaged over about 0.1 eV, is highest (0.56) at −1.10 eV. It stays above half of that from −1.33 to +0.18 eV. Within 1.5 eV of the Fermi level it is lowest (0.17) at the lower end of that range."]}, "run_times": {"this_property": ["Our DFT code, r²SCAN single point with density of states (12 atoms, 9×9×9 k-mesh, 16×16×16 k-mesh for the density of states): 42 s on 16 vCPUs (AMD EPYC)."]}}